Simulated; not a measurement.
{"formula": "PtCu0.75Fe2.25", "space_group": "Pm-3m", "property": "random alloy", "of": {"alloy": "Pt(Cu1-xFex)3", "x": 0.75}, "method": {"name": "r²SCAN on a special quasirandom cell of 64 atoms, at 0 K and without the entropy of mixing", "program": "The DFT code, and icet 4.0 for the arrangement", "known_error": "We have no test on such alloys, and in our tests on eight alloys of two metals, the mixing energy missed the measured or fitted one by 17 meV per atom on average, and by 48 in Cu–Au."}, "notes": ["Those differ slightly, which adds to the error of any difference between the runs, and can by itself fail a check.", "In our tests on metals, r²SCAN made strong magnets' moments 14% too large on average, and gave moments to many that have no magnetic order, which can also shift a mixing energy.", "Spin–orbit coupling is left out, though it is strong on Pt, and can change or remove the moments, and with them the order and any gap.", "The distances are means over each shared site's 12 nearest atoms.", "The formation energy is relative to fcc Pt, ferromagnetic bcc Fe and fcc Cu.", "Our list of phases has no other structure of this formula, so none was compared.", "r²SCAN puts the magnetic metals Cr, Fe and Co too low in energy beside many of their compounds, so one that has been made can seem unstable, most of all where that element is among its competing phases. In our tests, the formation energies of CoSb, Co₂P, Zr₂Co, HfCo₂, FeGe, FeSi and Cr₃Si lay about 0.1 to 0.2 eV per atom above measured ones, but those of Pt's alloys with Cr or Fe (CrPt₃, FePt, FePt₃ and Fe₃Pt) lay about as far below."], "structure": {"cell": {"a": 3.733}, "sites": [["Pt", "1a", 0, 0, 0], [{"Cu": 0.25, "Fe": 0.75}, "3c", 0, 0.5, 0.5]], "relaxed_in": "r²SCAN", "starting_structure": "one between the relaxed PtCu3 and Fe3Pt, both begun in the structure of PtCu3, which is a calculated one from the Materials Project"}, "values": {"mixing_energy_meV_per_atom": 9.6, "interaction_parameter_eV_per_shared_site": 0.068, "formation_energy_eV_per_atom": -0.146, "net_spin_moment_μB_per_atom": 1.8, "mean_sizes_of_spin_moments_in_atomic_spheres_μB": {"Pt": 0.36, "Fe": 3.13, "Cu": 0.09}, "density_g_per_cm3": 11.77, "volume_Å3_per_atom": 12.99, "volume_above_vegards_law_percent": 0.2, "mean_nearest_neighbour_distances_Å": {"Pt–Cu": 2.63, "Pt–Fe": 2.64, "Cu–Cu": 2.6, "Cu–Fe": 2.64, "Fe–Fe": 2.64}}, "ground_state": {"method": "r²SCAN", "program": "dft", "energy_above_hull_meV_per_atom": 50}, "notes_on_the_results": {"notes": ["By a learned potential, Fe3Pt would distort in this structure and gain 2 meV per atom. Its energy and volume leave that out, while the alloy's cell was free to distort, so the mixing energy may be too low, and the departure from Vegard's law may be the distortion's.", "Among measured and predicted phases the hull is of Fe3Pt (Pm-3n), PtCu7 (Fm-3m) and FePt2Cu (I4/mmm), and lies 40 meV per atom below the end members in this structure, from which the mixing energy is taken.", "The mixing energy takes the end members on the cell's own k-points, and would be 9.6 meV per atom with them on their usual meshes. In our tests on small cells of metals, the k-points left errors of up to 4 meV per atom in the mixing energy.", "The cell's spins were started in the ferromagnetic order that was found for Fe3Pt. No other start was tried, so a lower state may exist, and a real alloy's spins may be disordered. The mixing energy is taken from each end member's own lowest state, which for PtCu3 has no moments.", "The structure is the supercell's average, in PtCu3's symmetry, and the atoms lie up to 0.11 Å from its sites. A learned potential took the relaxation's first steps, and DFT finished it.", "The Fe₃Pt on the hull lies 52 meV per atom below a measured form, which is in space group Pm-3m (COD 1523353)."]}, "run_times": {"this_property": ["r²SCAN single point, 17 runs: from 3 s (4 atoms, 686 k-points, spin-polarised, light settings) to 41 s (8 atoms, 432 k-points, spin-polarised, light settings) on 4 vCPUs, summing to 3.6 min.", "r²SCAN single point (16 atoms, 256 k-points, spin-polarised, light settings): 10 s on 16 vCPUs (AMD EPYC).", "r²SCAN single point (64 atoms, 5×5×5 k-mesh, spin-polarised): 7.9 min on 32 vCPUs (AMD EPYC).", "r²SCAN relaxation, 3 runs (4 atoms): from 4 s (686 k-points, 4 steps) to 18 s (4,394 k-points, 2 steps) on 4 vCPUs, summing to 29 s.", "r²SCAN relaxation, 4 runs (spin-polarised): from 9 s (4 atoms, 4,000 k-points, 5 steps) to 8.0 min (64 atoms, 48 k-points, 4 steps) on 16 vCPUs (AMD EPYC), summing to 8.6 min.", "r²SCAN single point with band energies, 2 runs (4 atoms): 5 s (864 k-points, bands at 176 k-points) and 13 s (4,000 k-points, bands at 146 k-points, spin-polarised) on 4 vCPUs (Intel Xeon).", "r²SCAN single point with density of states (4 atoms, 2,916 k-points): 6 s on 4 vCPUs (Intel Xeon 6975P-C).", "r²SCAN+SOC single point with density of states (4 atoms, 2,916 k-points): 72 s on 4 vCPUs (AMD EPYC 7R43).", "The learned potential PET-OMat, first guess at the structure, which DFT may not use (4 atoms): 7 s on 4 vCPUs (AMD EPYC).", "r²SCAN single point (4 atoms, 686 k-points, spin-polarised, light settings): 8 s on 4 vCPUs (Intel Xeon).", "The learned potential PET-OMat, relaxations of the shaken end members, with the choice of their supercell (64 atoms): 25 s on 4 vCPUs (AMD EPYC).", "icet and the learned potential PET-OMat, search for a special quasirandom structure, and its relaxation to start DFT from (64 atoms): 21 s on 4 vCPUs (AMD EPYC).", "r²SCAN relaxation, unconverged (64 atoms, 48 k-points, spin-polarised, 6 steps): 16 min on 16 vCPUs (AMD EPYC).", "Together these used 11 vCPU-hours.", "Of these, the runs added for a random alloy's supercell (methods run: r²SCAN, a learned potential) used 11 vCPU-hours.", "A calculation may also rest on runs that weren't added for it.", "Its runs, timed or not, include those on its pure end members."]}}